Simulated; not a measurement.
{"formula": "SrCaLaBiO6", "space_group": "P-4n2", "property": "relaxed structure and formation energy", "method": {"name": "r²SCAN", "program": "dft", "known_error": "On oxides and halides in our tests, it missed measured formation enthalpies by 0.07 eV per atom and volumes by 1% on average. Its competing phases and elements may have used any of our builds. Put on one zero, their energies agreed within 0.13 meV per atom in nine of ten, but about one magnetic run in fifty ended in another state."}, "notes": ["The values with spin–orbit coupling rest on a further run, with no atom moved. All the others leave it out. In our tests on four compounds of Pb, formation energies lay 0.12 eV per atom below measured enthalpies on average without the coupling, and 0.03 below with it.", "The hull is built from a list of measured and predicted phases of these elements, in the same method. Most of those were relaxed by a learned potential and then loosely by DFT, which in a few left the potential's cell as it was.", "Without spin–orbit coupling, which lowers free atoms of Tl, Pb, Bi and Po, the cohesive energy is too high.", "A label such as O1 counts that element's sites, in the structure's order.", "The relaxed crystal is itself among the listed phases, one from the Materials Project.", "The gap in r²SCAN is typically 20 to 30% too narrow, by our tests."], "caution": "Some of these results are doubtful; see the notes after them.", "structure": {"cell": {"a": 5.896, "c": 8.542}, "sites": [["Sr", "2c", 0, 0.5, 0.25], ["Ca", "2a", 0, 0, 0], ["La", "2d", 0, 0.5, 0.75], ["Bi", "2b", 0, 0, 0.5], ["O", "4e", 0, 0, 0.2578], ["O", "8i", 0.1598, 0.3159, 0.5117]], "relaxed_in": "r²SCAN", "before_relaxation": {"source": "a calculated one from the Alexandria database", "space_group": "P-4n2", "cell": {"a": 5.971, "c": 8.626}, "sites": [["Sr", "2c", 0, 0.5, 0.25], ["Ca", "2a", 0, 0, 0], ["La", "2d", 0, 0.5, 0.75], ["Bi", "2b", 0, 0, 0.5], ["O", "4e", 0, 0, 0.2563], ["O", "8i", 0.1576, 0.3195, 0.5139]]}}, "values": {"formation_energy_eV_per_atom": -2.558, "energy_above_hull_meV_per_atom": 88, "cohesive_energy_eV_per_atom": 5.27, "band_gap_eV": 3.05, "gap_is_direct": true, "least_direct_gap_eV": 3.05, "density_g_per_cm3": 6.39, "volume_Å3_per_atom": 14.85, "magnetic_order": "none", "formation_energy_with_spin_orbit_eV_per_atom": -2.512, "band_gap_with_spin_orbit_eV": 3.08, "least_direct_gap_with_spin_orbit_eV": 3.08, "dimensions_of_bonding": 3, "is_polar": false, "nearest_neighbours_Å": {"Bi–O": 2.07, "Ca–O": 2.2, "La–O": 2.49, "Sr–O": 2.66}, "neighbours": {"Sr": "8 O (4 at 2.66 and 4 at 2.95 Å) [distorted SrO₈ cube; 4 more O at 3.41 Å]", "Ca": "6 O (2 at 2.20 and 4 at 2.28 Å) [CaO₆ octahedron]", "La": "8 O (4 at 2.49 and 4 at 2.95 Å) [distorted LaO₈ cube; 4 more O at 3.53 Å]", "Bi": "6 O (2 at 2.07 and 4 at 2.09 Å) [BiO₆ octahedron]", "O1": "1 Bi at 2.07 Å, 1 Ca at 2.20 Å, 2 Sr at 2.95 Å and 2 La at 2.95 Å", "O2": "1 Bi at 2.09 Å, 1 Ca at 2.28 Å, 1 La at 2.49 Å and 1 Sr at 2.66 Å"}, "shortest_distances_of_other_pairs_Å": {"Sr–Ca": 3.64, "Sr–Bi": 3.64, "Ca–La": 3.64, "La–Bi": 3.64}, "lowest_mixture_of_other_formulas": [{"formula": "Sr3CaBi2O9", "space_group": "P-1", "share_of_atoms": 0.5, "formation_energy_eV_per_atom": -2.238, "structure_is_by_analogy": true}, {"formula": "La3BiO7", "space_group": "Cmcm", "share_of_atoms": 0.367, "formation_energy_eV_per_atom": -2.929, "structure_is_from": "Alexandria"}, {"formula": "CaO", "space_group": "Fm-3m", "share_of_atoms": 0.133, "formation_energy_eV_per_atom": -3.219, "structure_is_from": "the Materials Project"}], "energy_above_that_mixture_meV_per_atom": 65}, "notes_on_the_results": {"notes": ["A learned potential took the relaxation's first steps, and DFT finished it. Its relaxation looked for no distortion of lower symmetry, except any that an order of spins or orbitals brings. A separate calculation of its harmonic phonons, in the same method, gave an imaginary mode. That may mean that the crystal would distort at 0 K. These values are for the structure as given.", "Through its 8 O, Sr shares edges with 4 Ca, 6 La and 4 Bi, and corners with 4 Sr. Through its 6 O, Ca shares edges with 4 Sr and 4 La, and corners with 6 Bi. Through its 8 O, La shares edges with 6 Sr, 4 Ca and 4 Bi, and corners with 4 La. Through its 6 O, Bi shares edges with 4 Sr and 4 La, and corners with 6 Ca.", "The formation energy is relative to fcc Sr (ferromagnetic in r²SCAN, unlike the real metal; the moments lower that metal by about 8 meV per Sr atom), fcc Ca, double hcp La, rhombohedral Bi and O₂ molecules.", "The crystal lies 88 meV per atom above another structure of this formula, one from the Materials Project in space group Pc. That structure has a formation energy of −2.646 eV per atom and 14.9 Å³ per atom, and is listed with 20 atoms in its primitive cell. On its own mesh of k-points, that structure's gap is 2.9 eV in r²SCAN.", "No moments survive from a start with parallel spins.", "The band gap is direct, at Γ."]}, "run_times": {"relaxation_and_ground_state": ["The learned potential PET-MAD, first guess at the structure, which DFT may not use (20 atoms): 17 s on 4 vCPUs (AMD EPYC).", "r²SCAN single point, 3 runs (20 atoms): from 10 s (36 k-points) to 34 s (36 k-points, spin-polarised) on 4 vCPUs, summing to 59 s.", "r²SCAN relaxation (20 atoms, 36 k-points, 5 steps): 30 s on 4 vCPUs (Intel Xeon).", "r²SCAN single point with band energies (20 atoms, 36 k-points, bands at 64 k-points): 10 s on 16 vCPUs (AMD EPYC).", "r²SCAN single point with band energies (20 atoms, 36 k-points, bands at 12 k-points): 12 s on 4 vCPUs (AMD EPYC).", "r²SCAN+SOC single point with band energies (20 atoms, 36 k-points, bands at 10 k-points): 14 s on 16 vCPUs (AMD EPYC).", "Together these used 14 vCPU-minutes."]}}